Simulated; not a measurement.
{"formula": "Rb3CoO2", "space_group": "Pnma", "property": "a calculation that gave no result", "of": {"calculation": "a calculation of field gradients", "settings": {"element": "Co", "spin_orbit": false}}, "method": {"name": "a calculation of field gradients, for the crystal as relaxed in r²SCAN", "program": "dft"}, "notes": ["The remaining notes are on the crystal's structure and ground state.", "r²SCAN can choose the wrong magnetic order, or give one to a crystal that really has none."], "caution": "The crystal's structure or ground state is in some doubt; see the notes after the results.", "structure": {"cell": {"a": 12.318, "b": 7.671, "c": 6.193}, "sites": [["Rb", "4c", 0.1022, 0.25, 0.2227], ["Rb", "8d", 0.1367, 0.0007, 0.6848], ["Co", "4c", 0.3808, 0.25, 0.6952], ["O", "4c", 0.2851, 0.25, 0.4862], ["O", "4c", 0.4703, 0.25, 0.9139]], "relaxed_in": "r²SCAN", "starting_structure": "a measured one from the Crystallography Open Database"}, "ground_state": {"method": "r²SCAN", "program": "dft", "energy_above_hull_meV_per_atom": 0, "magnetic_order": "antiferromagnetic"}, "notes_on_the_results": {"notes": ["The electrons settled in another state when they were calculated again.", "The remaining notes are on the crystal's structure and ground state.", "Without a U, the gap in r²SCAN of a compound with moments on an open d shell can be several times too narrow."]}, "run_times": {"this_calculation": ["r²SCAN single point with electric field gradients, 3 runs (24 atoms, 90 k-points, spin-polarised): 73 to 83 s each on 16 vCPUs (AMD EPYC), summing to 3.9 min."]}}